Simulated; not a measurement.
{"formula": "GeW6O18", "space_group": "Amm2", "property": "relaxed structure and formation energy", "method": {"name": "r²SCAN+U (U = 3 eV on W)", "program": "dft", "known_error": "On oxides and halides with a U in our tests, it missed measured formation enthalpies by 0.03 eV per atom and volumes by 1% on average. Its competing phases and elements may have used any of our builds. Put on one zero, their energies agreed within 0.13 meV per atom in nine of ten, but about one magnetic run in fifty ended in another state."}, "notes": ["DFT took every step of the relaxation. No distortion of lower symmetry was looked for, except any that an order of spins or orbitals brings, so the crystal may be unstable against one.", "The values with spin–orbit coupling rest on a further run, with no atom moved and the spins started along c. All the others leave it out.", "The hull is built from a list of measured and predicted phases of these elements, in the same method. Most of those were relaxed by a learned potential and then loosely by DFT, which in a few left the potential's cell as it was.", "The energies of the metals with a U, and of O₂, F₂ and Cl₂, each have a shift that is fitted to measured formation enthalpies.", "The states at the Fermi level are averaged over about 0.1 eV.", "A label such as Ge1 counts that element's sites, in the structure's order.", "The formation energy is relative to diamond Ge, W's fitted energy and O₂'s fitted energy.", "Our list of phases has no other structure of this formula, so none was compared.", "The formation energy isn't corrected for spin–orbit coupling.", "The magnetic orders were compared without spin–orbit coupling, which is strong on W, and can change which is lowest.", "r²SCAN+U can choose the wrong magnetic order, or give one to a crystal that really has none."], "caution": "Some of these results are doubtful; see the notes after them.", "values": {"formation_energy_eV_per_atom": -2.086, "energy_above_hull_meV_per_atom": 48, "band_gap_eV": 0.0, "states_at_fermi_level_per_eV_per_atom": 0.05, "unenhanced_sommerfeld_coefficient_mJ_per_K2_per_mol_of_atoms": 0.12, "density_g_per_cm3": 6.66, "volume_Å3_per_atom": 14.61, "magnetic_order": "antiferromagnetic", "kind_of_order_is_decided_in_this_method": true, "net_moment_μB_per_formula_unit": 0.0, "band_gap_with_spin_orbit_eV": 0.0, "states_at_fermi_level_with_spin_orbit_per_eV_per_atom": 0.06, "dimensions_of_bonding": 3, "is_polar": true, "nearest_neighbours_Å": {"W–O": 1.78, "Ge–O": 1.84}, "neighbours": {"Ge1 and Ge2": "2 O at 1.84 Å (85 to 86° apart)", "W1 and W3": "6 O at 1.86 to 2.09 Å [WO₆ octahedron, uneven bonds, angles 74 to 99°]", "W2, W4, W5, W6, W7 and W8": "6 O at 1.78 to 2.12 Å [WO₆ octahedron, uneven bonds, angles 80 to 103°]", "O1, O2, O3, O6, O10, O13, O14 and O18": "2 W at 1.82 to 2.01 Å (158 to 179° apart)", "O4 and O11": "1 Ge at 1.84 Å and 2 W at 2.08 to 2.11 Å", "O5 and O12": "2 W at 1.80 to 1.97 Å (150 to 151° apart)", "O7, O8, O9, O15, O16 and O17": "2 W (1 at 1.78 to 1.80 and 1 at 2.07 to 2.12 Å) (152° apart)"}, "shortest_distances_of_other_pairs_Å": {"Ge–W": 3.0, "W–W": 3.65, "Ge–Ge": 3.7}, "lowest_mixture_of_other_formulas": [{"formula": "W17O47", "space_group": "P2/m", "share_of_atoms": 0.903, "formation_energy_eV_per_atom": -2.182, "structure_is_from": "the Materials Project"}, {"formula": "GeO2", "space_group": "P4_2/mnm", "share_of_atoms": 0.085, "formation_energy_eV_per_atom": -1.917, "structure_is_from": "the Materials Project"}, {"formula": "Ge", "share_of_atoms": 0.012}], "energy_above_that_mixture_meV_per_atom": 48}, "structure": {"cell": {"a": 22.632, "b": 12.887, "c": 7.513}, "sites": [["Ge", "2a", 0, 0, 0.0026], ["Ge", "4c", 0.1482, 0, 0.2093], ["W", "2a", 0, 0, 0.6002], ["W", "2b", 0.5, 0, 0.5724], ["W", "4c", 0.1674, 0, 0.6042], ["W", "4c", 0.3341, 0, 0.6301], ["W", "4d", 0, 0.241, 0.3445], ["W", "4e", 0.5, 0.2667, 0.3716], ["W", "8f", 0.1675, 0.2401, 0.8614], ["W", "8f", 0.3342, 0.2337, 0.3323], ["O", "4c", 0.0851, 0, 0.6074], ["O", "4c", 0.2501, 0, 0.5924], ["O", "4c", 0.4169, 0, 0.607], ["O", "4d", 0, 0.0972, 0.8226], ["O", "4d", 0, 0.1064, 0.4113], ["O", "4d", 0, 0.2216, 0.1022], ["O", "4e", 0.5, 0.1083, 0.4224], ["O", "4e", 0.5, 0.1043, 0.7825], ["O", "4e", 0.5, 0.2118, 0.1057], ["O", "8f", 0.0839, 0.2522, 0.3508], ["O", "8f", 0.1639, 0.0971, 0.3834], ["O", "8f", 0.1693, 0.1059, 0.7926], ["O", "8f", 0.1669, 0.2211, 0.1021], ["O", "8f", 0.2502, 0.2439, 0.3536], ["O", "8f", 0.3351, 0.1041, 0.4211], ["O", "8f", 0.3314, 0.1087, 0.7806], ["O", "8f", 0.3334, 0.2121, 0.0972], ["O", "8f", 0.4168, 0.2489, 0.8504]], "relaxed_in": "r²SCAN+U (U = 3 eV on W)", "before_relaxation": {"source": "a calculated one from the Materials Project", "space_group": "Amm2", "cell": {"a": 23.172, "b": 13.101, "c": 7.577}, "sites": [["Ge", "2a", 0, 0, 0], ["Ge", "4c", 0.1663, 0, 0.2028], ["W", "2a", 0, 0, 0.5971], ["W", "2b", 0.5, 0, 0.6025], ["W", "4c", 0.1673, 0, 0.6066], ["W", "4c", 0.3343, 0, 0.6008], ["W", "4d", 0, 0.2424, 0.3499], ["W", "4e", 0.5, 0.2497, 0.352], ["W", "8f", 0.1668, 0.243, 0.8543], ["W", "8f", 0.3337, 0.25, 0.3502], ["O", "4c", 0.0829, 0, 0.6023], ["O", "4c", 0.2481, 0, 0.6014], ["O", "4c", 0.4161, 0, 0.6021], ["O", "4d", 0, 0.0977, 0.816], ["O", "4d", 0, 0.1048, 0.4086], ["O", "4d", 0, 0.2179, 0.1012], ["O", "4e", 0.5, 0.1074, 0.424], ["O", "4e", 0.5, 0.1075, 0.7789], ["O", "4e", 0.5, 0.2149, 0.1016], ["O", "8f", 0.083, 0.25, 0.3515], ["O", "8f", 0.1649, 0.0975, 0.3873], ["O", "8f", 0.1652, 0.1056, 0.7938], ["O", "8f", 0.1656, 0.2175, 0.1019], ["O", "8f", 0.2483, 0.2478, 0.3537], ["O", "8f", 0.332, 0.1069, 0.4236], ["O", "8f", 0.3316, 0.1074, 0.7792], ["O", "8f", 0.3321, 0.2147, 0.1015], ["O", "8f", 0.416, 0.2497, 0.8516]]}}, "notes_on_the_results": {"notes": ["The crystal's relaxation moved far from the starting structure.", "Through its 6 O, each W shares corners with 6 W (W–O–W 131 to 179°). That count leaves out Ge.", "Started from a learned potential's guess instead, DFT ends with 9 of the 75 atoms over 0.15 Å from the places that are given, by up to 0.58 Å for W, and with other spins. That is 34 meV higher for all 75 atoms together, though on another k-mesh.", "Against the structure on which the magnetic orders were first compared, the lowest one's relaxation shifts atoms by up to 0.07 Å.", "Occupations of the d shells' natural orbitals, out of 1 for each spin, with U = 3 eV on W: W1, majority 0.92, 0.65, 0.57, 0.35, 0.31 and minority 0.32, 0.29, 0.19, 0.18, 0.13; W2, 0.38 × 2, 0.34 × 3 in both spins; W3, majority 0.92, 0.44, 0.43, 0.37, 0.32 and minority 0.35, 0.31, 0.25, 0.24, 0.14; W4, majority 0.38 × 2, 0.36, 0.35, 0.34 and minority 0.38 × 2, 0.33 × 2, 0.32. Other sites are left out.", "The electrons with a U may settle in several states, and this is the lowest that a search found in this cell.", "Its Fermi level lies about 0.6 eV above a gap of about 0.5 eV, with 6 electrons between them for every 150 atoms.", "The crystal comes out as a metal with its U, which suits insulators: a U favours moments, and an order of charges or orbitals that would open a gap can be missed."]}, "run_times": {"relaxation_and_ground_state": ["The learned potential PET-MAD, first guess at the structure, which DFT may not use (75 atoms): 31 s on 4 vCPUs (AMD EPYC).", "r²SCAN+U single point, 22 runs: from 80 s (75 atoms, 24 k-points, light settings) to 13 min (75 atoms, 24 k-points, spin-polarised, light settings) on 4 vCPUs, summing to 1.9 h.", "r²SCAN+U single point, 26 runs (spin-polarised): from 47 s (75 atoms, 9 k-points) to 9.9 min (150 atoms, 48 k-points) on 16 vCPUs, summing to 82 min.", "r²SCAN+U single point, 8 runs (spin-polarised, light settings): from 5 s (150 atoms, 4 k-points) to 9 s (150 atoms, 12 k-points) on one H100 GPU, summing to 56 s.", "r²SCAN+U single point, 3 runs (150 atoms, 48 k-points, spin-polarised): 12 to 16 min each on 32 vCPUs, summing to 40 min.", "r²SCAN+U search for the lowest filling of the orbitals, 4 runs (spin-polarised, light settings): from 1.8 min (150 atoms, 2 k-points) to 3.2 min (150 atoms, 4 k-points) on 16 vCPUs (AMD EPYC), summing to 11 min.", "r²SCAN+U relaxation, 6 runs: from 3.9 min (75 atoms, 12 k-points, spin-polarised, 13 steps) to 25 min (75 atoms, 96 k-points, spin-polarised, 10 steps) on 16 vCPUs, summing to 97 min.", "r²SCAN+U relaxation, 3 runs (spin-polarised): from 19 s (75 atoms, 42 k-points, 9 steps) to 70 s (150 atoms, 48 k-points, 10 steps) on one H100 GPU, summing to 2.5 min.", "r²SCAN+U relaxation (150 atoms, 25 k-points, spin-polarised, 10 steps): 21 min on 32 vCPUs (AMD EPYC).", "r²SCAN+U single point (75 atoms, 24 k-points, spin-polarised, light settings): 3.7 min on 16 vCPUs (AMD EPYC).", "r²SCAN+U single point with band energies (150 atoms, 48 k-points, bands at 86 k-points, spin-polarised): 50 s on one H100 GPU.", "r²SCAN+U single point with density of states (150 atoms, 18 k-points, 144-point k-mesh for the density of states, spin-polarised): 15 min on 16 vCPUs (AMD EPYC).", "r²SCAN+U+SOC single point with density of states (150 atoms, 18 k-points, 144-point k-mesh for the density of states): 24 min on 32 vCPUs (AMD EPYC).", "Together these used 109 vCPU-hours and 4.2 min of an H100."]}}